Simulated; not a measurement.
{"formula": "CsRb2KBr4", "space_group": "P2/m", "property": "effective masses", "method": {"name": "r²SCAN+rVV10 without spin–orbit coupling or phonons, as the bare bands' conductivity masses, averaged over each edge's carriers at 300 K", "program": "The DFT code and BoltzTraP2 26.3.1", "known_error": "We have no test on bands as narrow as its holes', whose masses depend strongly on the functional, and whose real carriers often hop as small polarons, while in our tests the electrons' masses of 12 semiconductors were 8% off HSE06's."}, "notes": ["A carrier's mass is the harmonic mean over directions.", "The distance to the next band is the least at one k-point, among the states within 0.1 eV of the edge.", "The remaining notes are on the crystal's structure and ground state.", "The gap of a halide in r²SCAN+rVV10 is typically 25 to 35% too narrow, by our tests."], "values": {"electron_mass_mₑ": 0.39, "electron_density_of_states_mass_mₑ": 0.38, "effective_density_of_conduction_states_at_300_K_per_cm3": 6e+18, "conduction_bottom_at": "Γ", "distance_to_the_next_conduction_band_eV": 0.85, "hole_mass_mₑ": 3.1, "hole_masses_by_direction_mₑ": {"along b": 2.5, "at 2° from [101]": 2.7, "at 2° from [10−1]": 5.0}, "hole_density_of_states_mass_mₑ": 6.7, "effective_density_of_valence_states_at_300_K_per_cm3": 4.4e+20, "valence_top_at": "Γ", "distance_to_the_next_valence_band_eV": 0.0}, "structure": {"cell": {"a": 8.413, "b": 4.856, "c": 8.457, "beta": 109.36}, "sites": [["Cs", "1a", 0, 0, 0], ["Rb", "1e", 0.5, 0.5, 0], ["Rb", "1g", 0.5, 0, 0.5], ["K", "1f", 0, 0.5, 0.5], ["Br", "2m", 0.247, 0, 0.7367], ["Br", "2n", 0.2564, 0.5, 0.2655]], "relaxed_in": "r²SCAN+rVV10", "starting_structure": "a calculated one from the Alexandria database"}, "ground_state": {"method": "r²SCAN+rVV10", "program": "dft", "energy_above_hull_meV_per_atom": 26, "magnetic_order": "none"}, "run_times": {"this_property": ["r²SCAN+rVV10 single point with band energies (8 atoms, 32 k-points, bands at 46 k-points): 41 s on 4 vCPUs (Intel Xeon).", "r²SCAN+rVV10 single point with band energies, 5 runs (8 atoms, 32 k-points): from 14 s (bands at 279 k-points) to 23 s (bands at 320 k-points) on 16 vCPUs (Intel Xeon), summing to 88 s.", "BoltzTraP2, band interpolation and Boltzmann transport (8 atoms, 11 bands, 707 irreducible k-points): 24 s on 4 vCPUs (AMD EPYC).", "Together these used 28 vCPU-minutes."]}}